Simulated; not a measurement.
{"formula": "PdAgAu2", "space_group": "P4/mmm", "property": "surface energy and work function", "of": {"face": "(0 0 1)", "terminations": ["PdAg, with 2 Au at 2.03 Å beneath it as cut", "2 Au, with PdAg at 2.03 Å beneath it as cut"]}, "method": {"name": "r²SCAN on a slab", "program": "dft", "known_error": "In our r²SCAN tests, work functions were 0.2 eV too low on average and up to 0.7 (37 faces of 16 crystals), and five elements' mean surface energies within 21% of measurement; compounds' are untested."}, "notes": ["The surface stress is rough: in our test on one face of a metal, it went from 0.8 to 1.9 N/m with the mesh and the thickness.", "The cut breaks 24.3 Ag–Au (2.87 Å) and 24.3 Pd–Au (2.87 Å) bonds per nm², for the two new faces together.", "The slab's two sides differ, so its energy and stress are their means, and any pair of numbers is in the order of the terminations.", "The slab is bare and stoichiometric. A learned potential (PET-OMat) chose its cut and starting positions, from which r²SCAN relaxed it, with its middle held. A reconstruction may have been missed, and no other thickness was tried.", "The values leave out spin–orbit coupling."], "caution": "The crystal's structure or ground state is in some doubt; see the notes after the results.", "structure": {"cell": {"a": 4.058, "c": 4.064}, "sites": [["Pd", "1a", 0, 0, 0], ["Ag", "1c", 0.5, 0.5, 0], ["Au", "2e", 0, 0.5, 0.5]], "relaxed_in": "r²SCAN", "starting_structure": "a calculated one from the Alexandria database", "slab": {"atoms": 16, "thickness_A": 16.3, "surface_cell": {"a": 4.06, "b": 4.06, "gamma": 90.0}}}, "values": {"mean_surface_energy_J_per_m2": 1.26, "work_function_eV": [4.74, 5.06], "mean_tensile_surface_stress_averaged_over_directions_N_per_m": 1.9, "outer_atoms_move_out_from_slab_middle_A": [{"Pd": -0.1, "Ag": 0.04}, {"Au": -0.03}]}, "ground_state": {"method": "r²SCAN", "program": "dft", "energy_above_hull_meV_per_atom": 0, "magnetic_order": "none"}, "notes_on_the_results": {"notes": ["The remaining notes are on the crystal's structure and ground state.", "Learned potentials relaxed some other structures of this formula and put them higher, and DFT didn't calculate them, so one may still be lower."]}, "run_times": {"this_property": ["The learned potential PET-OMat, first guess at the structure, which DFT may not use (4 atoms): 11 s on 4 vCPUs (AMD EPYC).", "The learned potential PET-OMat, screening and relaxations of candidate slabs, 3 runs (at most 112 atoms): from 28 s (1 face) to 1.7 min (13 faces) on 16 vCPUs (AMD EPYC), summing to 2.7 min.", "r²SCAN relaxation in a fixed cell, 3 runs (cell with vacuum): from 14 s (16 atoms, 81 k-points, 3 steps) to 38 s (28 atoms, 49 k-points, 4 steps) on 16 vCPUs, summing to 77 s.", "r²SCAN single point, 2 runs (cell with vacuum): 27 s (16 atoms, 196 k-points) and 56 s (28 atoms, 100 k-points) on 16 vCPUs.", "r²SCAN single point, 4 runs: from 14 s (4 atoms, 3,136 k-points) to 99 s (16 atoms, 196 k-points, cell with vacuum) on 4 vCPUs, summing to 3.4 min.", "Together these used 1.7 vCPU-hours.", "These runs were for 3 cuts of its faces together."]}}